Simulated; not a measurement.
{"formula": "Ti8Bi", "space_group": "I4/mmm", "property": "electric field gradients and quadrupole couplings", "method": {"name": "r²SCAN", "program": "dft", "known_error": "In our tests on 74 crystals, 83 quadrupole couplings of various elements lay typically 10% from the measured ones, and within 25% four times in five, though small ones can be far off."}, "notes": ["The gradients are for atoms at rest. Vzz is the tensor's principal value of largest size. A coupling is the size of eQVzz/h, for the isotope's tabulated quadrupole moment Q (Stone, IAEA, INDC(NDS)-0833, 2021, and for Bi arXiv:2503.19488). A site's number counts its element's sites in the structure's order. The gradients are calculated with harder PAW data than usual, which can change the gradients at elements other than Bi by about a tenth.", "Spin–orbit coupling is left out, which can move the gradients at and beside Bi. In our tests it moved some heavy elements' by next to nothing, and Bi's in Bi₂Se₃ by over half."], "caution": "Some of these results are doubtful; see the notes after them.", "values": {"sites": {"Ti1": {"Vzz_1e21_V_per_m2": -3.4, "asymmetry": 0.28, "isotope": "49Ti", "quadrupole_coupling_size_MHz": 20.3, "highest_NQR_line_MHz": 4.31}, "Ti2": {"Vzz_1e21_V_per_m2": 2.86, "asymmetry": 0.72, "isotope": "49Ti", "quadrupole_coupling_size_MHz": 17.1, "highest_NQR_line_MHz": 3.46}, "Bi": {"Vzz_1e21_V_per_m2": -13.7, "asymmetry": 0.0, "Vzz_axis": "along c", "isotope": "209Bi", "quadrupole_coupling_size_MHz": 140, "highest_NQR_line_MHz": 23.3}}}, "structure": {"cell": {"a": 9.209, "c": 3.829}, "sites": [["Ti", "8h", 0.3248, 0.3248, 0], ["Ti", "8i", 0.342, 0, 0], ["Bi", "2a", 0, 0, 0]], "relaxed_in": "r²SCAN", "starting_structure": "a calculated one from the Alexandria database"}, "ground_state": {"method": "r²SCAN", "program": "dft", "energy_above_hull_meV_per_atom": 28, "magnetic_order": "none"}, "notes_on_the_results": {"notes": ["By Löwdin's projections, Bi's p orbital along the axis of Vzz holds 1.33 electrons, and the two across it 1.31 each on average. These counts move charge from anions to cations, so they compare only between sites with like neighbours, and to about 0.03 electron. In our tests an imbalance of under 0.2 electron followed the gradient poorly.", "At Ti1 and Ti2, a coarser mesh of k-points may change the gradient by up to a quarter, or by 0.04 × 10²¹ V/m² where it is small."]}, "run_times": {"this_property": ["r²SCAN single point with electric field gradients (9 atoms, 3,000 k-points, 800 eV cutoff): 37 s on 16 vCPUs (AMD EPYC).", "r²SCAN single point with electric field gradients (9 atoms, 1,296 k-points, 800 eV cutoff): 63 s on 4 vCPUs (AMD EPYC).", "r²SCAN single point (9 atoms, 648 k-points): 24 s on 4 vCPUs (AMD EPYC).", "Together these used 16 vCPU-minutes."]}}